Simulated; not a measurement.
{"formula": "Rh2FeGa", "space_group": "P4/mmm", "property": "Bader charges", "method": {"name": "r²SCAN, with Bader's analysis of the density", "program": "our DFT code", "known_error": "In our tests on over 100 crystals, our DFT code's and VASP's mean charges of an element differed by 0.01 e in the median, and by about 0.3 e at most, in perchlorates, where our DFT code's match a calculation with all the electrons."}, "notes": ["A Bader charge is not an oxidation state: in a salt it's usually smaller, and in an alloy it also counts how the atoms share the space.", "Our own script averages the atoms' charges, and gives any maximum of the density on a bond between two like atoms of a non-metal or metalloid to those atoms.", "Electrons between the atoms, as in an electride, count as an atom's unless the density has a maximum there.", "The remaining notes are on the crystal's structure and ground state.", "r²SCAN puts the magnetic metals Cr, Fe and Co too low in energy beside many of their compounds, so one that has been made can seem unstable, most of all where that element is among its competing phases.", "r²SCAN can give a metal moments that are too large, or that the real one lacks, and can choose the wrong order."], "values": {"mean_charges_e": {"Rh": -0.67, "Fe": 0.73, "Ga": 0.61}, "mean_basin_volumes_Å3": {"Rh": 16.2, "Fe": 10.0, "Ga": 10.9}}, "structure": {"cell": {"a": 4.228, "c": 2.988}, "sites": [["Rh", "2e", 0, 0.5, 0.5], ["Fe", "1a", 0, 0, 0], ["Ga", "1c", 0.5, 0.5, 0]], "relaxed_in": "r²SCAN", "starting_structure": "a calculated one from the Open Quantum Materials Database"}, "ground_state": {"method": "r²SCAN", "program": "our DFT code", "energy_above_hull_meV_per_atom": 21, "magnetic_order": "antiferromagnetic"}, "notes_on_the_results": {"notes": ["The remaining notes are on the crystal's structure and ground state.", "The crystal lies 21 meV per atom above another structure of this formula, one from the Materials Project in space group Fm-3m."]}, "run_times": {"this_property": ["Our DFT code, r²SCAN single point with Bader charges (8 atoms, 810 k-points, spin-polarised): 73 s on 4 vCPUs (AMD EPYC)."]}}